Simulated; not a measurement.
{"formula": "BiSc2SbO8", "space_group": "Cmmm", "property": "electronic permittivity and Born charges", "method": {"name": "HSE06 perturbation theory, with the ions held, on the structure from r²SCAN", "program": "dft", "known_error": "In our tests of HSE06 on 19 crystals without moments, the electronic permittivity was typically 2% from the measured one, and at worst 35% too low."}, "notes": ["The indices and the reflectance, at normal incidence, hold well below the gap and above the vibrations, and the polarisability is by Clausius and Mossotti's relation. A single permittivity is a mean over directions, and the single index and the reflectance follow from the mean electronic permittivity. The principal indices are listed lowest first, and the birefringence is their spread.", "Tensors have x along a and y in the plane of a and b, and a Born tensor is that of the atom at its site's listed position, with a row for each direction of the field. An element's sites are numbered in the structure's order.", "The structure's stability wasn't tested in HSE06.", "The values leave out spin–orbit coupling.", "The remaining notes are on the crystal's structure and ground state.", "The gap in r²SCAN is typically 20 to 30% too narrow, by our tests."], "caution": "Some of these results are doubtful; see the notes after them.", "values": {"electronic_permittivity": 4.35, "refractive_index": 2.09, "principal_refractive_indices": [1.945, 2.147, 2.161], "birefringence": 0.216, "reflectance_below_the_gap": 0.124, "electronic_polarisability_Å3_per_formula_unit": 18.7, "electronic_permittivity_tensor": [[4.61, 0, 0], [0, 3.78, 0], [0, 0, 4.67]], "born_charges_e": [{"site": "Bi", "mean": 4.9, "tensor": [[5.03, 0, 0], [0, 3.95, 0], [0, 0, 5.7]]}, {"site": "Sc", "mean": 4.18, "tensor": [[4.08, 0, 0], [0, 4.27, 0], [0, 0, 4.2]]}, {"site": "Sb", "mean": 5.0, "tensor": [[5.31, 0, 0], [0, 3.58, 0], [0, 0, 6.1]]}, {"site": "O1", "mean": -2.32, "tensor": [[-3.28, 0, 0], [0, -1.28, 0], [0, 0, -2.41]]}, {"site": "O2", "mean": -2.41, "tensor": [[-3.33, 0, 0], [0, -1.33, 0], [0, 0, -2.58]]}, {"site": "O3", "mean": -2.19, "tensor": [[-1.31, 0, 0], [0, -2.72, -0.03], [0, 0.08, -2.55]]}]}, "structure": {"cell": {"a": 6.661, "b": 6.923, "c": 6.429}, "sites": [["Bi", "2a", 0, 0, 0], ["Sc", "4l", 0, 0.5, 0.2566], ["Sb", "2d", 0, 0, 0.5], ["O", "4g", 0.3066, 0, 0], ["O", "4h", 0.2947, 0, 0.5], ["O", "8n", 0, 0.191, 0.263]], "relaxed_in": "r²SCAN", "starting_structure": "a calculated one from the Alexandria database"}, "ground_state": {"method": "r²SCAN", "program": "dft", "energy_above_hull_meV_per_atom": 21, "magnetic_order": "none"}, "notes_on_the_results": {"notes": ["Where the gap without exact exchange is narrow or closed, as it is here, HSE06's electronic permittivity can be far off. In our test on PbS, as HSE06 relaxed it, it was 24% too low."]}, "run_times": {"this_property": ["HSE06 single point (12 atoms, 72 k-points): 23 s on 16 vCPUs (Intel Xeon).", "HSE06 DFPT permittivity and Born charges with their ground state (12 atoms, 72 k-points, further k-points of its own for the field's response): 2.2 min on 16 vCPUs (Intel Xeon).", "Together these used 42 vCPU-minutes."]}}